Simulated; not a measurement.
{"formula": "TaWCr2", "space_group": "Fm-3m", "property": "orbital make-up of the electronic states", "method": {"name": "r²SCAN, with Löwdin's projections of the states", "program": "our DFT code", "known_error": "In our tests on 61 crystals, our DFT code and VASP agreed within 0.05 eV on a centre and 1 point on a share nine times in ten, but another choice of orbitals often changes a share by 10 to 60% of itself, and typically moves a centre by 0.1 eV, or by 0.3 for an early metal's d and 0.7 for a metal's p."}, "notes": ["Our DFT code projects the states on free atoms' orbitals, made orthogonal by Löwdin's method, and our own script averages over energy, so counts and shares are approximate.", "A shell's centre is the mean energy of the middle 80% of its filled states, over all its element's atoms, and its marks are the means around their 10% and 90% points. Its count includes its share of the bonds, so a formally empty shell has one too.", "Energies are from the Fermi level, and states are counted down to −17 eV. A shell may have gaps between its marks, so its centre is a mean and needn't be a level. Weight in a distant band can pull a mark far out, and the centre too.", "Densities of states are of both spins, and are converged to about 5%, except beside narrow peaks and in dips. Those at the Fermi level are averaged over about 0.1 eV, so beside a steep edge they take in its tail.", "The rest of the states lies in shells that aren't named, such as most elements' outer s, or in no orbital, as between the atoms. Most metals' empty p shells aren't projected on, so their neighbours' counts and shares take in part of that weight.", "These states are calculated without spin–orbit coupling, which would split Ta 5d and W 5d.", "The remaining notes are on the crystal's structure and ground state.", "r²SCAN puts the magnetic metals Cr, Fe and Co too low in energy beside many of their compounds, so one that has been made can seem unstable, most of all where that element is among its competing phases."], "values": {"filled_shells": {"Ta 5d": {"electrons_per_atom": 4.0, "centre_eV": -2.44, "lower_mark_eV": -4.5, "upper_mark_eV": -0.8}, "W 5d": {"electrons_per_atom": 4.9, "centre_eV": -2.63, "lower_mark_eV": -4.3, "upper_mark_eV": -1.0}, "Cr 3d": {"electrons_per_atom": 5.2, "centre_eV": -1.77, "lower_mark_eV": -3.9, "upper_mark_eV": -0.5}}, "states_at_the_fermi_level_per_eV_per_atom": 0.57, "mean_states_per_eV_per_atom_in_ranges_from_the_fermi_level": {"−1.5 to 0 eV": 1.34, "−0.3 to 0 eV": 0.57, "0 to 0.3 eV": 0.59, "0 to 1.5 eV": 0.51}, "shares_at_the_fermi_level_percent": {"Cr 3d": 67, "W 5d": 10, "Ta 5d": 8, "the rest": 15}, "states_at_the_fermi_level_per_eV_per_atom_of_its_element": {"Ta 5d": 0.18, "W 5d": 0.23, "Cr 3d": 0.77}}, "structure": {"cell": {"a": 6.087}, "sites": [["Ta", "4a", 0, 0, 0], ["W", "4b", 0.5, 0.5, 0.5], ["Cr", "8c", 0.25, 0.25, 0.25]], "relaxed_in": "r²SCAN", "starting_structure": "a calculated one from the Alexandria database"}, "ground_state": {"method": "r²SCAN", "program": "our DFT code", "energy_above_hull_meV_per_atom": 142, "magnetic_order": "none"}, "notes_on_the_results": {"notes": ["Within 1.5 eV of the Fermi level the density of states, per eV and atom and averaged over about 0.1 eV, is highest (1.92) at −0.90 eV. It stays above half of that from −2.53 to −0.43 eV, which reaches beyond those 1.5 eV. Within 1.5 eV of the Fermi level it is lowest (0.28) at +0.70 eV."]}, "run_times": {"this_property": ["Our DFT code, r²SCAN single point with density of states (4 atoms, 10×10×10 k-mesh, 19×19×19 k-mesh for the density of states): 25 s on 4 vCPUs (Intel Xeon)."]}}